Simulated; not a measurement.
{"formula": "CaAg2GeF8", "space_group": "P2/m", "property": "elastic stiffness", "method": {"name": "r²SCAN, from the stresses under strains of about 1% with the atoms relaxed, at 0 K", "program": "dft", "known_error": "In our tests of r²SCAN on semiconductors and insulators without moments, the bulk modulus was typically 6% from the measured one (167 crystals), and the shear modulus 4%, mostly too high (57)."}, "notes": ["The constants are the independent ones, in Voigt's notation, with x along a and y in the plane of a and b.", "The first three moduli are a polycrystal's, as Hill's means of Reuss's and Voigt's bounds, and they give the sound speeds and the Debye temperature. The hydrostatic bulk modulus is a single crystal's, in the limit of zero pressure. The minimum conductivity is Cahill's estimate of what vibrations alone would carry in the same solid fully disordered, at high temperature, and isn't the crystal's.", "An elastically stable crystal can still have unstable vibrations.", "The remaining notes are on the crystal's structure and ground state.", "r²SCAN puts Cu's and Ag's filled d levels too high, so such a compound's gap is typically 1 to 2 eV too narrow, and can close."], "caution": "Some of these results are doubtful; see the notes after them.", "structure": {"cell": {"a": 4.639, "b": 6.728, "c": 5.682, "beta": 93.51}, "sites": [["Ag", "2i", 0, 0.2645, 0], ["Ca", "1g", 0.5, 0, 0.5], ["Ge", "1h", 0.5, 0.5, 0.5], ["F", "2m", 0.119, 0, 0.2562], ["F", "2n", 0.1779, 0.5, 0.312], ["F", "4o", 0.3626, 0.3023, 0.6807]], "relaxed_in": "r²SCAN", "starting_structure": "a calculated one from the Alexandria database"}, "values": {"bulk_modulus_GPa": 31.9, "shear_modulus_GPa": 12.6, "young_modulus_GPa": 33.5, "poisson_ratio": 0.32, "elastically_stable": true, "elastic_constants_GPa": {"C11": 27.1, "C12": 26.9, "C13": 25.1, "C22": 103, "C23": 32.9, "C33": 60.8, "C44": 9.2, "C55": 14.8, "C66": 14.6, "C15": -7.0, "C25": -0.5, "C35": -3.1, "C46": 1.4}, "density_g_per_cm3": 4.51, "hydrostatic_bulk_modulus_GPa": 23.6, "bulk_modulus_bounds_GPa": [23.6, 40.1], "shear_modulus_bounds_GPa": [10.5, 14.8], "universal_anisotropy_index": 2.8, "bulk_over_shear_modulus": 2.52, "young_moduli_along_x_y_z_GPa": [12.3, 71.9, 36.1], "linear_compressibilities_along_x_y_z_per_TPa": [43.5, -1.7, 0.47], "longitudinal_sound_speed_km_per_s": 3.29, "transverse_sound_speed_km_per_s": 1.67, "mean_sound_speed_km_per_s": 1.88, "debye_temperature_K": 228, "minimum_lattice_thermal_conductivity_W_per_m_K": 0.61}, "ground_state": {"method": "r²SCAN", "program": "dft", "energy_above_hull_meV_per_atom": 81, "magnetic_order": "none"}, "notes_on_the_results": {"notes": ["The crystal is so anisotropic that its polycrystal's moduli are only a rough guide."]}, "run_times": {"this_property": ["r²SCAN relaxation in a fixed cell for the elastic constants, 9 runs (12 atoms, 120 k-points): from 7 s (1 step) to 18 s (5 steps) on 16 vCPUs (AMD EPYC), summing to 1.8 min."]}}